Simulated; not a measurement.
{"subject": "Diffusion of one Cr adatom on Co(10-10)", "series": ["Adatoms on Co(10-10), in which the adatom changes", "Cr adatoms on metals' hcp (10-10) faces, in which the substrate's metal changes"], "substrate": "The cell has Co₆₄ and one adatom, in 10.06 × 8.18 Å at 90°, and is 23.1 Å high. It was cut from the hcp crystal (a = 2.516 Å in RPBE, and r²SCAN+rVV10's c/a of 1.626), with close-packed rows along x, and its lowest 24 atoms are held. In RPBE the slab's moments of over 0.3 μB are all parallel. The clean slab was relaxed in each semilocal method, also from one random shake, which found nothing lower by over 0.02 eV. No other reconstruction was tried, whatever the real face does.", "method": {"RPBE": "Plane-wave PAW in the DFT code, with a cutoff of 420 eV (the middle of a smooth one), 3 × 4 k-points shifted off Γ, Gaussian smearing of 0.15 eV extrapolated to zero, and a dipole correction. Spin is collinear, with a free moment. Each site and saddle is converged to 0.03 eV/Å on DFT's own forces, and each saddle's DFT curvature along its path is negative or nearly zero, unless a doubt says otherwise. Forces had an SCF tolerance of 1e-6 eV an atom, which is looser than the default. Each energy had the default, and the program's search for lower electronic states. In a magnetic slab that search keeps the order of the slab's moments.", "r²SCAN+rVV10": "Converged in the same way at its own lattice constant (-2.1%), with a cutoff of 510 eV. Its points began at RPBE's, and it had no search of its own for other sites or paths.", "search": "The learned potential PET-OMat-S v1.0.0, corrected to this case's 26 RPBE points, proposed the structures. From 8 unlike places it found 1 site and traced 2 paths between sites, and 1 exchange with one surface atom, of which DFT followed the lowest if it came within about 0.6 eV of the hops. Every energy here is DFT's, but which sites a saddle joins, and the stability of each point in other directions, rest on that corrected potential.", "left_out": "The energies have no zero-point or thermal part, and no spin–orbit coupling. The cell is neutral, and the surface has no defects but those named."}, "known_errors": ["Against 87 measured barriers on flat faces, mostly of metals, r²SCAN+rVV10's median error is 26% (0.08 eV), more often too high than too low, which misses our mark of 20%. Between cases that share an adatom or a substrate and differ by over 0.1 eV, it has the right order in 169 of 186 pairs, with a mean error of 47% of the mean difference. The measurements have errors too, and those of different laboratories sometimes differ severalfold. On the 67 that all three have, the median errors are 25% in r²SCAN+rVV10, 26% in PBEsol and 19% in RPBE.", "Against 26 measured adsorption energies of metal atoms, nearly all on metals, r²SCAN+rVV10's median error is 26% (0.53 eV; always guessing the measured median gives 15%), and it binds too strongly in 21. That misses our mark of 10%.", "A harder search from other starts, begun on another potential, was made for 24 random cases of this sort. It changed none of 31 barriers by over 0.03 eV, and 2 more had a value in only one of the searches. Rearranged structures are only met by chance, and it met one over 0.1 eV below the usual search's lowest in 1 of those cases. In one its lowest site was 1.6 eV (20%) higher.", "In 15 random cases on flat metals, two more layers with a finer k-mesh and more vacuum changed barriers by a mean of 0.01 eV (2% of their mean size) and at most 0.03 eV, and adsorption energies by a mean of 0.04 eV (1% or less of their mean size) and at most 0.14 eV. In 1 case the larger cell gave no barrier. In one more the two cells' lowest sites were unlike structures, 2.8 eV apart.", "In 11 random cases on flat metals, a wider cell changed barriers by a mean of 0.01 eV (3% of their mean size) and at most 0.07 eV, and adsorption energies by a mean of 0.04 eV (1% of their mean size) and at most 0.11 eV. In one more the two cells' lowest sites were unlike structures, 1.1 eV apart."], "meanings": "An adsorption energy is from the clean slab and the free atom, and is negative where the atom binds. A barrier for hopping is the highest saddle on the lowest route that was found from the adatom's lowest site to a copy of it, less that site's energy. A structure counts as rearranged, and not as a site, if an atom of the slab has left its place, or if the adatom lies over 2 Å below where it would touch the slab from above (by covalent radii). In an exchange the adatom takes a surface atom's place, and that atom becomes the adatom. Its barrier also counts from the lowest site.", "energies_eV": {"barrier for hopping, in the easiest direction": {"RPBE": 0.091, "r²SCAN+rVV10": 0.045}, "barrier for hopping, in any other direction": {"RPBE": 0.793, "r²SCAN+rVV10": 0.751}, "barrier for exchange with a surface atom": {"RPBE": 1.109, "r²SCAN+rVV10": 1.024}, "adsorption energy": {"RPBE": -2.79, "r²SCAN+rVV10": -3.054}}, "rates_per_second": {"about": "At 25, 100, 250 and 400 °C, for crossing one copy of that saddle from the site that its barrier counts from, by transition-state theory with no tunnelling or recrossing. Every method takes RPBE's prefactors, which treat the adatom alone, on a held slab, as a quantum harmonic oscillator. The prefactors haven't been checked against measurements, and an error of 0.1 eV in a barrier changes a rate 49-fold at 25 °C and 5.6-fold at 400 °C.", "hopping, in the easiest direction": {"prefactor": "2.3e12, 2.3e12, 2.3e12, 2.3e12 (from vibrations of 1.6, 3.0 and 5.2 THz at the site, and 2.1 and 5.4 THz across the saddle)", "RPBE": "6.6e10, 1.3e11, 3.0e11, 4.7e11", "r²SCAN+rVV10": "3.9e11, 5.6e11, 8.3e11, 1.0e12"}, "hopping, in any other direction": {"prefactor": "2.2e12, 2.2e12, 2.2e12, 2.2e12 (from vibrations of 1.6, 3.0 and 5.2 THz at the site, and 2.5 and 4.7 THz across the saddle)", "RPBE": "8.6e-2, 4.2e1, 5.0e4, 2.5e6", "r²SCAN+rVV10": "4.4e-1, 1.6e2, 1.3e5, 5.1e6"}, "exchange with a surface atom": {"prefactor": "2.3e12, 2.3e12, 2.3e12, 2.3e12 (assumed to be that for hopping in the easiest direction, so these rates may be tenfold off or more)", "RPBE": "4.1e-7, 2.4e-3, 4.7e1, 1.1e4", "r²SCAN+rVV10": "1.1e-5, 3.3e-2, 3.1e2, 4.9e4"}}, "routes_in_RPBE": {"barrier for hopping, in the easiest direction": "The route runs along the close-packed rows. On the corrected potential the route has 1 move, of 2.5 Å, and advances by (-2.5, 0.0) Å.", "barrier for hopping, in any other direction": "The route runs across the close-packed rows. On the corrected potential the route has 1 move, of 4.1 Å, and advances by (0.0, -4.1) Å.", "barrier for exchange with a surface atom": "On the corrected potential the Co atom that is pushed out ends 4.4 Å from where the adatom was, across the close-packed rows."}, "sites_and_saddles_in_RPBE": {"lowest site": {"place": "a long bridge, in the trough", "nearest_neighbours_A": "1 Co at 2.48, 2 Co at 2.54, 1 Co at 2.58", "height_over_the_clean_slab's_outermost_atom_A": 1.53, "most_displaced_atom_of_the_slab": "Co, by 0.06 Å", "adatom's_Bader_charge_e": 0.51, "adatom's_Hirshfeld_moment_muB_along_the_top_layer's": -4.08, "change_in_the_work_function_eV": -0.6, "atoms_around_the_adatom_A": "Cr 0.00 0.00 0.00; Co 1.15 0.00 -2.20; Co -0.13 2.04 -1.51; Co -0.13 -2.04 -1.51; Co -1.40 0.00 -2.16; Co 2.36 2.03 -1.49; Co 2.36 -2.03 -1.49; Co -2.63 2.03 -1.49; Co -2.63 -2.04 -1.49"}, "saddle of the hop in the easiest direction": {"energy_over_the_lowest_site_eV": 0.091, "place": "a hollow of the trough", "nearest_neighbours_A": "1 Co at 2.32", "height_over_the_clean_slab's_outermost_atom_A": 1.53, "most_displaced_atom_of_the_slab": "Co, by 0.17 Å", "adatom's_Bader_charge_e": 0.5, "adatom's_Hirshfeld_moment_muB_along_the_top_layer's": -4.15, "change_in_the_work_function_eV": -0.55, "adatom's_rough_share_of_the_motion_along_the_path": 0.93, "atoms_around_the_adatom_A": "Cr 0.00 0.00 0.00; Co 0.00 0.00 -2.32; Co 1.23 2.02 -1.48; Co 1.23 -2.02 -1.48; Co -1.23 2.02 -1.48; Co -1.23 -2.02 -1.48; Co 2.51 0.00 -2.11; Co -2.51 0.00 -2.11; Co 0.00 2.06 -3.63; Co 0.00 -2.06 -3.63"}, "saddle of the hop in another direction": {"energy_over_the_lowest_site_eV": 0.793, "place": "a short bridge, on a row", "nearest_neighbours_A": "2 Co at 2.38", "height_over_the_clean_slab's_outermost_atom_A": 1.98, "most_displaced_atom_of_the_slab": "Co, by 0.04 Å", "adatom's_Bader_charge_e": 0.45, "adatom's_Hirshfeld_moment_muB_along_the_top_layer's": -4.36, "change_in_the_work_function_eV": -0.85, "adatom's_rough_share_of_the_motion_along_the_path": 0.95, "atoms_around_the_adatom_A": "Cr 0.00 0.00 0.00; Co -1.29 -0.01 -2.00; Co 1.29 -0.01 -1.99; Co 0.00 2.02 -2.57; Co 0.00 -2.04 -2.57; Co 0.00 -0.01 -4.10; Co -2.52 2.04 -2.61; Co 2.52 2.04 -2.61; Co -2.52 -2.05 -2.61; Co 2.52 -2.05 -2.61"}, "saddle of the exchange": {"energy_over_the_lowest_site_eV": 1.109, "nearest_neighbours_A": "1 Co at 2.35, 1 Co at 2.36, 1 Co at 2.39", "height_over_the_clean_slab's_outermost_atom_A": 1.08, "most_displaced_atom_of_the_slab": "Co, by 1.44 Å, with its neighbours 2 Co at 2.26, 1 Cr at 2.39 Å", "adatom's_Bader_charge_e": 0.52, "adatom's_Hirshfeld_moment_muB_along_the_top_layer's": -3.67, "change_in_the_work_function_eV": -0.33, "adatom's_rough_share_of_the_motion_along_the_path": 0.41, "atoms_around_the_adatom_A": "Cr 0.00 0.00 0.00; Co 1.32 0.89 -1.74; Co -1.32 0.89 -1.74; Co 0.00 -2.38 -0.20; Co 2.38 -1.23 -1.00; Co -2.38 -1.23 -1.00; Co 0.00 2.87 -1.04; Co 1.24 -1.24 -3.11; Co -1.25 -1.24 -3.11; Co 2.51 2.84 -1.06; Co -2.52 2.84 -1.06; Co 0.00 0.79 -3.89; Co 1.33 -3.35 -1.74; Co -1.33 -3.35 -1.74"}, "end of the exchange": {"nearest_neighbours_A": "2 Co at 2.53, 2 Co at 2.55, 1 Co at 2.57, 1 Co at 2.58, 1 Co at 2.59, 2 Co at 2.60", "height_over_the_clean_slab's_outermost_atom_A": 0.19, "most_displaced_atom_of_the_slab": "Co, by 2.66 Å, with its neighbours 1 Co at 2.28, 1 Co at 2.32, 1 Co at 2.36, 1 Cr at 2.59 Å", "place": "in the place of the atom that it pushed out", "adatom's_Bader_charge_e": 0.58, "adatom's_Hirshfeld_moment_muB_along_the_top_layer's": -3.27, "change_in_the_work_function_eV": -0.32, "atoms_around_the_adatom_A": "Cr 0.00 0.00 0.00; Co -1.30 2.01 -0.82; Co 1.30 2.01 -0.82; Co 2.54 -0.02 -0.18; Co -2.55 -0.03 -0.18; Co -1.32 -2.07 -0.78; Co 1.33 -2.06 -0.80; Co 0.06 -2.34 1.12; Co -1.27 -0.04 -2.26; Co 1.27 -0.03 -2.27; Co 0.00 2.02 -2.98; Co 0.00 -2.07 -2.99; Co 0.00 3.99 -0.21"}}, "clean_surface": {"work_function_eV": {"RPBE": 4.54, "r²SCAN+rVV10": 4.82}, "top_layer's_d_band_centre_from_the_Fermi_level_eV": {"RPBE": {"Co": -1.37}}, "largest_Hirshfeld_moment_of_an_atom_muB": {"RPBE": 1.88, "r²SCAN+rVV10": 1.96}}, "free_atom": {"moment_muB": {"RPBE": 6.0, "r²SCAN+rVV10": 6.0}}, "run_times": ["r²SCAN+rVV10 relaxation of a bulk metal in the DFT code (2 atoms): 14 s on 8 vCPUs (AMD EPYC).", "r²SCAN+rVV10 relaxation of a clean slab (64 atoms): 392 s on 16 vCPUs (AMD EPYC).", "RPBE relaxation of a bulk metal in the DFT code (2 atoms): 13 s on 8 vCPUs (AMD EPYC).", "RPBE relaxation of a clean slab, 2 runs (64 atoms): 38 to 169 s each on 16 vCPUs (AMD EPYC).", "search for sites and paths on the learned potential PET-OMat-S v1.0.0 (65 atoms): 45 s on 8 vCPUs (Intel Xeon).", "RPBE single points that steer the search in the DFT code, 5 runs (65 atoms): 19 to 26 s each on one H100.", "search for sites and paths on the learned potential PET-OMat-S v1.0.0, corrected to the DFT points so far, 3 runs (65 atoms): 134 to 220 s each on 8 vCPUs (AMD EPYC, Intel Xeon).", "RPBE points that settle a minimum, and its search for lower states, in the DFT code, 2 runs (65 atoms): 29 to 30 s each on one H100.", "RPBE points that settle a saddle, and its search for lower states, in the DFT code, 3 runs (65 atoms): 40 to 47 s each on one H100.", "RPBE single point of a clean slab, with the search for lower states, in the DFT code (64 atoms): 175 s on 16 vCPUs (AMD EPYC).", "RPBE states of a free atom in the DFT code (1 atoms): 10 s on 8 vCPUs (AMD EPYC).", "RPBE single points for the adatom's vibrations in the DFT code, 3 runs (65 atoms): 25 to 27 s each on one H100.", "r²SCAN+rVV10 single point of a clean slab, with the search for lower states, in the DFT code (64 atoms): 408 s on 16 vCPUs (AMD EPYC).", "r²SCAN+rVV10 states of a free atom in the DFT code (1 atoms): 31 s on 8 vCPUs (AMD EPYC).", "r²SCAN+rVV10 points that settle a minimum, and its search for lower states, in the DFT code (65 atoms): 44 s on one H100.", "r²SCAN+rVV10 points that settle a saddle, and its search for lower states, in the DFT code, 3 runs (65 atoms): 47 to 74 s each on one H100."]}